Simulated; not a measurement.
{"formula": "Ni2ZrAl", "space_group": "Fm-3m", "property": "electron–phonon coupling and superconductivity", "method": {"name": "Harmonic phonons and their coupling to the electrons by linear response in r²SCAN, without spin–orbit coupling, and then the isotropic Eliashberg equations, with an assumed μ* of 0.13, the conventional value (arXiv:cond-mat/9604124), which we take at the phonons' root mean square energy", "program": "dft", "known_error": "In our tests on 39 superconductors it gave 0.3 to 5.5 times the measured transition temperature, and typically 1.3 times, on 20 its λ was typically 1.5 times the value inferred from experiment, and a few metals that hardly superconduct, or don't, got transitions of up to 12 K."}, "notes": ["The mesh of phonons stands for a supercell 13 Å wide. The electrons' smearing of 0.4 eV, with which the phonons were calculated, can hide a weak charge-density wave. For the sums over the Fermi surface, the phonons and their coupling were interpolated onto a much denser mesh.", "Spin fluctuations are left out, and if they are strong here they would lower the transition, or remove it.", "In our test, V and two compounds of Ni got three to five times their measured transitions, and other crystals that are rich in V, Cr or Ni may too.", "Our own script gets the gap at 0 K, which is Δ and not 2Δ, from the isotropic transition by Mitrović's fit, the coherence length from that gap, and the penetration depth from λ and the plasma energy, as means over directions for a crystal without defects.", "The remaining notes are on the crystal's structure and ground state.", "A real form can lie above another if it is made at high pressure or temperature. DFT can also misrank two forms, as r²SCAN puts rutile above anatase, and hcp Co above bcc."], "caution": "Some of these results are doubtful; see the notes after them.", "structure": {"cell": {"a": 6.083}, "sites": [["Ni", "8c", 0.25, 0.25, 0.25], ["Zr", "4a", 0, 0, 0], ["Al", "4b", 0.5, 0.5, 0.5]], "relaxed_in": "r²SCAN", "starting_structure": "a calculated one from the Materials Project"}, "values": {"electron_phonon_coupling_lambda": 1.04, "lambda_by_the_element_that_moves": {"Ni": 0.75, "Zr": 0.24, "Al": 0.05}, "three_lowest_branches_share_of_lambda_percent": 77, "most_strongly_coupled_share_of_the_zone_that_gives_half_of_lambda_percent": 34, "superconducting_temperature_K": 6.3, "superconducting_temperature_at_other_mu_star_K": {"0.10": 7.6, "0.16": 5.2}, "superconducting_temperature_anisotropic_K": 6.6, "superconducting_temperature_by_mcmillans_formula_K": 6.4, "superconducting_temperature_by_allen_and_dynes_formula_K": 6.9, "superconducting_gap_meV": 1.1, "gap_spread_percent": 43, "london_penetration_depth_nm": 62, "coherence_length_nm": 37, "sommerfeld_coefficient_with_phonon_enhancement_mJ_per_K2_per_mol_of_formula_units": 15, "states_of_both_spins_at_fermi_level_per_eV_per_atom": 0.76, "plasma_energy_eV": 4.5, "root_mean_square_fermi_speed_1e6_m_per_s": 0.38, "coupling_weighted_logarithmic_mean_phonon_energy_meV": 8.7, "coupling_weighted_root_mean_square_phonon_energy_meV": 12, "lambda_times_mean_square_phonon_energy_meV2": 160, "phonon_energy_below_which_half_of_lambda_lies_meV": 8.2, "highest_phonon_energy_meV": 39}, "measured": ["Measured: Sommerfeld coefficient 3.417 mJ/(K²·mol of atoms) (Heusler)."], "ground_state": {"method": "r²SCAN", "program": "dft", "energy_above_hull_meV_per_atom": 31, "magnetic_order": "none"}, "notes_on_the_results": {"notes": ["The anisotropic transition temperature is from equations that let the gap vary over the Fermi surface, and follow the density of states away from the Fermi level. At a quarter of that temperature, the middle 90% of the states at the Fermi level have gaps of 0.76 to 1.23 meV, a spread of 43% of their mean.", "With an eighth of the points on the mesh for the Fermi surface, λ comes out 2% lower, and the transition within 0.1 K. The full mesh's density of states is within 3% of the converged one. The phonons' own mesh wasn't refined. The phonons were calculated directly at none of the wavevectors that would double the primitive cell, so an instability there could be missed.", "The remaining notes are on the crystal's structure and ground state.", "The crystal lies 31 meV per atom above another structure of this formula, one from OQMD in space group P6_3/mmc."]}, "run_times": {"this_property": ["r²SCAN single point (4 atoms, 6×6×6 k-mesh): 5 s on 4 vCPUs (Intel Xeon).", "r²SCAN relaxation, 2 runs (4 atoms): 9 s (9×9×9 k-mesh, 2 steps) and 19 s (16×16×16 k-mesh, 4 steps) on 4 vCPUs (Intel Xeon).", "r²SCAN DFPT electron–phonon coupling with its ground state, Boltzmann resistivity and Eliashberg equations (4 atoms, 9×9×9 k-mesh, 3×3×3 q-mesh, 24×24×24 fine k- and q-mesh): 6.9 min on 16 vCPUs (AMD EPYC).", "Together these used 1.9 vCPU-hours."]}}